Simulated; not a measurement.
{"formula": "ErNi2B2", "space_group": "C2/c", "property": "surface energy and work function", "of": {"face": "(1 0 1)", "termination": "NiB, with Er at 0.22 Å beneath it as cut"}, "method": {"name": "r²SCAN on a slab", "program": "our DFT code", "known_error": "In our r²SCAN tests, work functions were 0.2 eV too low on average and up to 0.7 (37 faces of 16 crystals), and five elements' mean surface energies within 21% of measurement; compounds' are untested."}, "notes": ["The slab has no spin, so any moment that Ni would take up at the face is left out.", "The surface stress is rough: in our test on one face of a metal, it went from 0.8 to 1.9 N/m with the mesh and the thickness.", "The cut breaks 22.8 Er–Ni (2.92 to 3.31 Å), 17.1 Ni–B (2.00 to 2.05 Å), 11.4 Er–B (2.67 to 2.77 Å), 2.8 Er–Er (3.62 Å) and 2.8 Ni–Ni (2.44 Å) bonds per nm², for the two new faces together.", "The slab is bare and stoichiometric. A learned potential (PET-OMat) chose its cut and starting positions, from which r²SCAN relaxed it. A reconstruction may have been missed, and no other thickness was tried.", "The remaining notes are on the crystal's structure and ground state.", "Er is calculated as trivalent, with its 4f electrons held in the core, so their moment and levels are left out. Its PAW file is pslibrary's, regenerated with an added f projector that was set by agreement with VASP."], "values": {"surface_energy_J_per_m2": 2.47, "work_function_eV": 4.02, "tensile_surface_stress_averaged_over_directions_N_per_m": 1.7, "outer_atoms_move_out_from_slab_middle_A": {"B": -0.05, "Ni": -0.08}}, "structure": {"cell": {"a": 8.325, "b": 5.186, "c": 6.808, "beta": 126.87}, "sites": [["Er", "4e", 0, 0.1195, 0.25], ["Ni", "8f", 0.1263, 0.405, 0.7003], ["B", "8f", 0.17, 0.3264, 0.0247]], "relaxed_in": "r²SCAN", "starting_structure": "a calculated one from the Materials Project", "slab": {"atoms": 70, "thickness_A": 11.7, "surface_cell": {"a": 5.19, "b": 13.55, "gamma": 90.0}}}, "ground_state": {"method": "r²SCAN", "program": "our DFT code", "energy_above_hull_meV_per_atom": 0, "magnetic_order_without_4f_moments": "none"}, "run_times": {"this_property": ["The learned potential PET-OMat, first guess at the structure, which DFT may not use (10 atoms): 6 s on 4 vCPUs (Intel Xeon).", "The learned potential PET-OMat, screening and relaxations of candidate slabs, 3 runs (at most 112 atoms): from 42 s (1 face) to 2.9 min (15 faces) on 16 vCPUs, summing to 4.4 min.", "Our DFT code, r²SCAN relaxation in a fixed cell, 3 runs (cell with vacuum): from 51 s (30 atoms, 48 k-points, 5 steps) to 3.2 min (60 atoms, 30 k-points, 11 steps) on 16 vCPUs (AMD EPYC), summing to 5.2 min.", "Our DFT code, r²SCAN single point, 6 runs: from 32 s (10 atoms, 1,728 k-points) to 2.1 min (60 atoms, 56 k-points, cell with vacuum) on 16 vCPUs (AMD EPYC), summing to 6.9 min.", "Together these used 4.4 vCPU-hours.", "These runs were for 3 cuts of its faces together."]}}